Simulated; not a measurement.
{"formula": "Co3Pt5", "space_group": "Cmmm", "property": "magnetic moments under pressure", "method": {"name": "r²SCAN, from cells of slightly less and more volume with the shape and atoms relaxed, at 0 K", "program": "dft", "known_error": "In our tests of r²SCAN on three strongly magnetic metals, the net moment's fall with pressure was within 12% of the measured one in two of them, but three times too small in YFe₂, and in 29 crystals whose d ln m/d ln V was 1 or more, another meta-GGA found no magnetic order in half, and typically differed by a factor of two in the rest."}, "notes": ["The values leave out spin–orbit coupling.", "The remaining notes are on the crystal's structure and ground state.", "r²SCAN puts the magnetic metals Cr, Fe and Co too low in energy beside many of their compounds, so one that has been made can seem unstable, most of all where that element is among its competing phases.", "r²SCAN can give a metal moments that are too large, or that the real one lacks, and can choose the wrong order."], "caution": "Some of these results are doubtful; see the notes after them.", "structure": {"cell": {"a": 7.619, "b": 7.713, "c": 3.814}, "sites": [["Co", "2a", 0, 0, 0], ["Co", "4j", 0, 0.25, 0.5], ["Pt", "2b", 0.5, 0, 0], ["Pt", "4e", 0.25, 0.25, 0], ["Pt", "4h", 0.2369, 0, 0.5]], "relaxed_in": "r²SCAN", "starting_structure": "a calculated one, made by putting other elements into a structure from the Materials Project or the Crystallography Open Database and relaxing it with the learned potential PET-OMat"}, "values": {"log_moment_slope_with_log_volume": 0.2, "hydrostatic_bulk_modulus_GPa": 223}, "ground_state": {"method": "r²SCAN", "program": "dft", "energy_above_hull_meV_per_atom": 16, "magnetic_order": "ferromagnetic"}, "notes_on_the_results": {"notes": ["With 2% less and more volume (steps of 0.02 in ln V), and the shape and atoms relaxed, in the same magnetic order, the pressure changes by +4.69 and −4.22 GPa, which is a bulk modulus of 223 GPa. Each 1% of volume changes a by 0.33%, b by 0.37% and c by 0.31%.", "The integral of the spin density's size, which is 1.14 μB per atom, changes by −0.43% when squeezed and by +0.37% when stretched, so d ln m/d ln V is 0.20. The net moment changes by −0.042 and +0.039 μB per formula unit.", "Its elastic constants didn't settle whether the structure is mechanically stable, and these results are for it with its symmetry kept.", "The remaining notes are on the crystal's structure and ground state.", "Another structure of this formula, one from Alexandria in space group P4/mmm, lies 16 meV per atom below the crystal.", "Spin–orbit coupling takes the ground state's density of states at the Fermi level from 0.62 to 0.81 per eV per atom. So large a change may come from a sharp peak, and is then unreliable."]}, "run_times": {"this_property": ["r²SCAN relaxation in a fixed cell, 6 runs (8 atoms, 800 k-points, spin-polarised): from 23 s (1 step) to 48 s (3 steps) on 16 vCPUs (AMD EPYC), summing to 3.7 min."]}}